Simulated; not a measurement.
{"formula": "Ti3NiAl2N", "space_group": "Fd-3m", "property": "surface energy and work function", "of": {"face": "(1 0 0)", "terminations": ["Ti, with 2 Al at 0.20 Å beneath it as cut", "4 Ti, with Ti at 0.73 Å beneath it as cut"]}, "method": {"name": "r²SCAN on a slab", "program": "dft", "known_error": "In our r²SCAN tests, work functions were 0.2 eV too low on average and up to 0.7 (37 faces of 16 crystals), and five elements' mean surface energies within 21% of measurement; compounds' are untested."}, "notes": ["The slab has no spin, so any moment that Ni would take up at the face is left out.", "The surface stress is rough: in our test on one face of a metal, it went from 0.8 to 1.9 N/m with the mesh and the thickness.", "The cut breaks 18.7 Ti–Al (2.69 to 2.94 Å), 18.7 Ti–Ti (2.97 to 3.01 Å), 12.5 Ti–Ni (2.93 Å), 6.2 Al–Al (2.64 Å), 6.2 Ni–Al (2.44 Å) and 6.2 Ti–N (2.11 Å) bonds per nm², for the two new faces together.", "The slab's two sides differ, so its energy and stress are their means, and any pair of numbers is in the order of the terminations.", "The slab is bare and stoichiometric. A learned potential (PET-OMat) chose its cut and starting positions, from which r²SCAN relaxed it, with its middle held. A reconstruction may have been missed, and no other thickness was tried."], "structure": {"origin_choice": 2, "cell": {"a": 11.318}, "sites": [["Ti", "48f", 0.4397, 0.125, 0.125], ["Ni", "16c", 0, 0, 0], ["Al", "32e", 0.2074, 0.2074, 0.2074], ["N", "16d", 0.5, 0.5, 0.5]], "relaxed_in": "r²SCAN", "starting_structure": "a measured one from the Crystallography Open Database", "slab": {"atoms": 56, "thickness_A": 11.3, "surface_cell": {"a": 8.0, "b": 8.0, "gamma": 90.0}}}, "values": {"mean_surface_energy_J_per_m2": 2.55, "work_function_eV": [4.13, 3.78], "mean_tensile_surface_stress_averaged_over_directions_N_per_m": 0.9, "outer_atoms_move_out_from_slab_middle_A": [{"Ti": -0.28}, {"Ti": -0.14}]}, "ground_state": {"method": "r²SCAN", "program": "dft", "energy_above_hull_meV_per_atom": 0, "magnetic_order": "none"}, "notes_on_the_results": {"notes": ["Another cut of this face gives 2.7 J/m²."]}, "run_times": {"this_property": ["The learned potential PET-OMat, first guess at the structure, which DFT may not use (28 atoms): 11 s on 4 vCPUs (AMD EPYC).", "The learned potential PET-OMat, screening and relaxations of candidate slabs, 4 runs: from 78 s (at most 112 atoms, 1 face) to 3.5 min (at most 112 atoms, 5 faces) on 16 vCPUs, summing to 7.8 min.", "r²SCAN relaxation in a fixed cell (56 atoms, 25 k-points, cell with vacuum, 5 steps): 4.5 min on 4 vCPUs (Intel Xeon Platinum 8259CL).", "r²SCAN relaxation in a fixed cell, 4 runs (cell with vacuum): from 46 s (56 atoms, 25 k-points, 5 steps) to 3.6 min (84 atoms, 20 k-points, 5 steps) on 16 vCPUs (Intel Xeon), summing to 7.7 min.", "r²SCAN single point, 3 runs: from 1.9 min (56 atoms, 49 k-points, cell with vacuum) to 9.0 min (28 atoms, 595 k-points) on 4 vCPUs (Intel Xeon), summing to 13 min.", "r²SCAN single point, 5 runs: from 56 s (56 atoms, 49 k-points, cell with vacuum) to 2.3 min (84 atoms, 35 k-points, cell with vacuum) on 16 vCPUs (Intel Xeon), summing to 7.0 min.", "Together these used 7.2 vCPU-hours.", "These runs were for 5 cuts of its faces together."]}}